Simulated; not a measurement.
{"formula": "VSiF6", "space_group": "R-3", "property": "electronic permittivity and Born charges", "method": {"name": "HSE06 perturbation theory, with the ions held, on the structure from r²SCAN+U (U = 1 eV on V), in its magnetic order", "program": "dft", "known_error": "In our tests of HSE06 on 15 magnetic insulators, beside four in which it gave no value or didn't finish, the electronic permittivity was typically 6% from the measured one, and no crystal's mean error was much over 10%, except in two compounds of Eu, whose values were 20 and 51% too high."}, "notes": ["The indices and the reflectance, at normal incidence, hold well below the gap and above the vibrations, and the polarisability is by Clausius and Mossotti's relation. A single permittivity is a mean over directions, and the single index and the reflectance follow from the mean electronic permittivity. The principal indices are listed lowest first, and the birefringence is their spread.", "Tensors have x along a and y in the plane of a and b, and a Born tensor is that of the atom at its site's listed position, with a row for each direction of the field.", "The structure's stability wasn't tested in HSE06.", "The remaining notes are on the crystal's structure and ground state.", "In our tests on five chlorides and bromides, the gap in r²SCAN with a U was up to 1.5 eV too narrow. We have tested no fluoride, whose gap may be several eV too narrow.", "r²SCAN+U can choose the wrong magnetic order, or give one to a crystal that really has none."], "caution": "The crystal's structure or ground state is in some doubt; see the notes after the results.", "values": {"electronic_permittivity": 2.07, "refractive_index": 1.44, "principal_refractive_indices": [1.436, 1.436, 1.442], "birefringence": 0.006, "reflectance_below_the_gap": 0.032, "electronic_polarisability_Å3_per_formula_unit": 5.77, "electronic_permittivity_tensor": [[2.06, 0, 0], [0, 2.06, 0], [0, 0, 2.08]], "born_charges_e": [{"site": "V", "mean": 2.2, "tensor": [[2.18, -0.11, 0], [0.11, 2.18, 0], [0, 0, 2.25]]}, {"site": "Si", "mean": 3.77, "tensor": [[3.72, 0.31, 0], [-0.31, 3.72, 0], [0, 0, 3.85]]}, {"site": "F", "mean": -0.99, "tensor": [[-0.7, 0.01, 0.04], [0.08, -1.27, -0.5], [0.05, -0.5, -1.02]]}]}, "structure": {"cell": {"a": 4.933, "c": 13.118}, "sites": [["V", "3a", 0, 0, 0], ["Si", "3b", 0, 0, 0.5], ["F", "18f", 0.027, 0.2925, 0.5744]], "relaxed_in": "r²SCAN+U (U = 1 eV on V)", "starting_structure": "a calculated one from the Alexandria database"}, "ground_state": {"method": "r²SCAN+U", "program": "dft", "energy_above_hull_meV_per_atom": 0, "magnetic_order": "ferromagnetic", "kind_of_order_is_decided_in_this_method": false}, "notes_on_the_results": {"notes": ["The remaining notes are on the crystal's structure and ground state.", "The magnetic order is undecided, since the lowest states are too close to rank with confidence.", "The gap depends on the order: in r²SCAN+U and on the same k-points, another state, with opposed spins and no net moment, has a gap that is 0.12 eV wider."]}, "run_times": {"this_property": ["HSE06 single point (8 atoms, 3×3×3 k-mesh, spin-polarised): 6 s on 16 vCPUs (Intel Xeon).", "HSE06 DFPT permittivity and Born charges with their ground state (8 atoms, 3×3×3 k-mesh, further k-points of its own for the field's response, spin-polarised): 43 s on 16 vCPUs (AMD EPYC).", "Together these used 13 vCPU-minutes."]}}